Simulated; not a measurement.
{"material": "amorphous SiO₂/largely crystalline HfO₂ with an oxide layer of 75% Be and 25% Tb", "family": "dipole layers between amorphous silica and largely crystalline hafnia", "design": {"dopant": "Be", "codopant": "Tb", "share": 25}, "added_cations_1e14_per_cm2": {"Be": 5.44, "Tb": 1.81}, "method": "Learned potentials made this structure. NEP89 quenched the two films, and PET-MAD relaxed them, and then, with every mass set to 25 u, melted the middle of the stack at 5000 K, held it at 3200 K for 4.5 ps, cooled it to 1400 K in 9 ps and then to 100 K, and relaxed it. r²SCAN in our DFT code at 500 eV (PAW, Γ point, dipole correction) then relaxed it for up to 12 steps, towards 0.12 eV/Å. Atoms tagged 0 stayed where the potentials put them, and those tagged 2 moved as one body. The undoped stacks' and crystalline oxides' values were calculated beforehand in our DFT code, with the same PAW files. A threshold shift is the vacuum step of a blank, which is the same stack with a layer of HfO₂, less this stack's. The learned potential is poor for open 4f shells, so it melted Y in place of Tb, and only the DFT relaxation tells the two apart. There Tb is trivalent, with its 4f electrons held in the core, so their levels are left out of the gap.", "check_against_measurements": "This method missed its check: for six elements, differences between mean shifts were 0.32 V off, where 0.25 was allowed and predicting no change gives 0.44. That supports a large change's direction, and not its size. The other quantities are unchecked. No measured shift was compared for Be. No measured shift was compared for Tb.", "limits": "There is no silicon channel, gate metal or fixed charge, and the layer was put at the interface by hand. The potentials have no explicit long-range electrostatics. PET-MAD's energies favour large dipoles more than r²SCAN's do, so it probably exaggerates differences between layers. The slab's free faces can set its gap. The melt's height is fixed by an assumed volume for each oxide, which the added thickness mostly repeats.", "note": "This is one small glass. Its step scatters from glass to glass by 0.6 to 1.2 V, depending on the layer, so only the mean of many is a prediction. A state's shares are as our DFT code divides it among the atoms, and another division would give other shares.", "caution": "Some of these results are doubtful; see the notes after them.", "zero_of_the_shifts": "The blank only adds HfO₂ to HfO₂, which should shift nothing, yet its vacuum step lies 0.26 ± 0.05 V from that of the stack with no layer, for an unknown cause. So the zero of these shifts is unsure by about that much, and those from the blank were mostly more negative than the measured ones. This layer's mean shift is negative from the blank and positive from the stack with no layer, so the calculation doesn't show which way it moves a threshold.", "threshold_shift_of_all_cells_V": {"mean": -0.131, "standard_error": 0.073, "cells": 128, "mean_from_the_stack_with_no_layer": 0.133}, "r2SCAN": {"vacuum_step_hafnia_less_silica_eV": -0.977, "slab_gap_eV": 4.057, "highest_filled_state_shares": {"O": 0.96, "Si": 0.0, "Hf": 0.04, "Be": 0.0, "Tb": 0.0}, "lowest_empty_state_shares": {"O": 0.54, "Si": 0.02, "Hf": 0.31, "Be": 0.04, "Tb": 0.09}, "threshold_shift_V": -0.881, "largest_force_left_eV_per_angstrom": 0.076, "dopants": {"Be": {"effective_coordination_number": 2.85, "oxygen_bond_angstrom": 1.566, "share_of_its_oxygens_on_Si": 0.38, "share_of_its_oxygens_on_Hf": 0.69}, "Tb": {"effective_coordination_number": 5.28, "oxygen_bond_angstrom": 2.293, "share_of_its_oxygens_on_Si": 0.36, "share_of_its_oxygens_on_Hf": 0.64}}, "Si_O_Si_bridges": 44, "oxygens_on_one_Si": 8, "O_O_bonds": 0}, "structure_from_the_learned_potentials": {"cell_angstrom": [10.5, 10.5, 28.0], "elements": "O O Si O Si O O O O O Si Si O O O O O O O Si O O Si O O O O O Si O O O O Si O Si O Si O O Si O O O Si O O O Si O Si Si Si Si Si O O O O O O O O O Si Si Si Si O Si O Si Hf O O O Hf Hf O O O O O O Hf Hf O O O O O O O O O O O O O O O Hf Hf O O Hf Hf O O Hf Hf O O O Hf O O Hf Hf Hf O Hf O O O O O Hf O O Hf Hf O Hf O O O O Hf Hf O O Hf Hf Be Be Tb O O Be O O Be Be O Tb Be O O O O", "tags": "00010011011110000011101100110101000001010110010010111111110011111000000011221221212122212111122122222211211112222122112211212112221121111212111211111111111111111", "positions_angstrom": [[3.497, 2.172, 6.181], [4.709, 10.22, 8.508], [0.591, 2.062, 8.543], [7.551, 2.629, 9.271], [2.102, 1.363, 6.191], [1.678, 7.81, 5.083], [0.931, 2.236, 10.117], [2.998, 3.667, 11.355], [9.574, 1.588, 8.199], [8.708, 0.577, 10.434], [6.815, 4.016, 9.654], [10.341, 5.853, 11.945], [5.419, 3.63, 10.417], [1.025, 2.388, 5.525], [9.637, 4.157, 6.274], [4.038, 8.484, 5.735], [7.383, 0.137, 8.15], [5.687, 0.768, 6.341], [4.892, 8.282, 10.412], [4.373, 4.53, 11.265], [10.282, 6.071, 10.329], [10.448, 8.305, 8.816], [4.629, 1.031, 9.482], [7.533, 4.915, 10.776], [1.365, 6.654, 7.463], [8.922, 6.267, 7.894], [8.335, 7.769, 10.116], [2.335, 7.792, 9.737], [2.509, 8.99, 5.841], [9.092, 9.352, 12.267], [2.26, 10.498, 5.316], [3.264, 1.206, 10.275], [4.19, 7.248, 8.111], [8.236, 1.189, 9.018], [9.948, 6.637, 5.548], [6.011, 10.142, 7.482], [7.526, 5.428, 5.854], [3.871, 7.263, 9.683], [5.747, 3.474, 6.256], [4.306, 7.486, 12.863], [4.978, 2.168, 6.795], [1.107, 6.489, 12.723], [10.17, 4.289, 12.43], [4.911, 2.234, 8.438], [9.001, 5.64, 6.402], [6.792, 8.044, 12.234], [5.216, 6.1, 6.216], [1.629, 1.094, 7.739], [9.287, 3.154, 13.178], [0.963, 3.523, 7.902], [5.208, 8.445, 11.974], [9.489, 7.028, 9.224], [5.733, 0.824, 12.214], [2.273, 2.222, 11.073], [8.306, 8.009, 11.699], [3.985, 5.834, 10.388], [8.567, 6.395, 16.914], [1.896, 1.62, 12.474], [6.573, 4.87, 8.308], [2.074, 9.091, 7.394], [7.286, 0.664, 12.719], [5.813, 0.93, 10.596], [9.724, 1.558, 12.729], [5.079, 1.983, 13.06], [8.703, 0.421, 12.014], [6.244, 4.941, 6.701], [4.938, 7.596, 6.743], [1.471, 7.997, 8.389], [6.199, 8.6, 7.016], [1.042, 6.544, 5.864], [1.518, 5.007, 5.581], [0.704, 3.779, 6.3], [3.392, 6.918, 17.257], [4.549, 10.433, 19.223], [6.224, 6.428, 21.102], [9.724, 3.905, 20.912], [6.806, 3.353, 18.999], [7.974, 5.312, 21.394], [7.97, 9.191, 22.848], [2.568, 9.906, 17.045], [6.224, 3.903, 20.91], [5.413, 2.268, 18.07], [2.723, 6.427, 21.104], [4.655, 0.502, 15.311], [4.473, 5.313, 21.394], [0.972, 0.065, 21.38], [7.977, 6.752, 22.914], [10.133, 1.248, 16.708], [9.723, 1.184, 21.094], [3.246, 7.169, 15.241], [0.321, 3.742, 17.08], [2.862, 5.04, 17.574], [6.801, 4.249, 17.096], [4.471, 9.192, 22.852], [4.474, 6.752, 22.917], [7.75, 7.92, 18.779], [6.221, 9.156, 20.898], [4.472, 3.938, 22.863], [9.724, 6.43, 21.092], [4.471, 1.497, 22.909], [9.724, 9.158, 20.896], [6.224, 7.902, 22.484], [5.238, 6.742, 14.437], [5.971, 10.086, 17.046], [2.723, 9.153, 20.898], [1.293, 7.076, 14.628], [9.665, 1.019, 18.65], [10.07, 9.518, 18.072], [7.044, 5.803, 14.439], [0.972, 5.313, 21.393], [9.724, 7.9, 22.479], [0.974, 3.939, 22.865], [0.973, 1.496, 22.911], [0.925, 1.71, 19.25], [2.723, 7.902, 22.485], [2.722, 1.179, 21.092], [8.449, 2.483, 18.562], [6.188, 9.266, 18.822], [9.723, 2.646, 22.492], [6.223, 2.645, 22.49], [1.342, 7.173, 17.002], [4.108, 0.679, 17.381], [7.972, 3.938, 22.866], [3.017, 2.471, 17.484], [2.722, 3.903, 20.909], [5.183, 4.96, 18.908], [0.787, 5.224, 19.171], [4.472, 0.063, 21.378], [0.968, 6.751, 22.914], [6.223, 1.18, 21.096], [0.73, 10.003, 16.31], [1.671, 3.439, 18.67], [7.973, 1.496, 22.912], [4.548, 3.927, 17.164], [0.007, 8.531, 15.004], [4.898, 3.166, 15.321], [7.853, 5.161, 19.303], [0.972, 9.191, 22.851], [10.441, 5.744, 17.352], [7.973, 0.066, 21.379], [5.043, 5.922, 16.367], [8.016, 10.348, 19.303], [6.741, 6.222, 18.058], [2.723, 2.645, 22.488], [4.665, 1.826, 14.512], [6.838, 4.526, 12.089], [6.984, 3.733, 14.998], [6.206, 8.378, 15.032], [5.313, 4.925, 12.58], [0.888, 1.106, 13.378], [5.069, 7.639, 18.29], [1.039, 0.516, 14.7], [5.659, 9.796, 15.566], [10.172, 2.683, 16.11], [9.059, 6.798, 12.543], [8.54, 7.279, 14.951], [8.969, 8.938, 19.082], [7.722, 3.46, 12.899], [9.337, 3.105, 14.816], [10.433, 5.829, 15.221], [4.978, 9.932, 12.515]]}, "structure_after_r2SCAN": {"cell_angstrom": [10.5, 10.5, 28.0], "elements": "O O Si O Si O O O O O Si Si O O O O O O O Si O O Si O O O O O Si O O O O Si O Si O Si O O Si O O O Si O O O Si O Si Si Si Si Si O O O O O O O O O Si Si Si Si O Si O Si Hf O O O Hf Hf O O O O O O Hf Hf O O O O O O O O O O O O O O O Hf Hf O O Hf Hf O O Hf Hf O O O Hf O O Hf Hf Hf O Hf O O O O O Hf O O Hf Hf O Hf O O O O Hf Hf O O Hf Hf Be Be Tb O O Be O O Be Be O Tb Be O O O O", "tags": "00010011011110000011101100110101000001010110010010111111110011111000000011221221212122212111122122222211211112222122112211212112221121111212111211111111111111111", "positions_angstrom": [[3.497, 2.172, 6.181], [4.709, 10.22, 8.508], [0.591, 2.062, 8.543], [7.536, 2.627, 9.324], [2.102, 1.363, 6.191], [1.678, 7.81, 5.083], [0.865, 2.151, 10.13], [2.858, 3.553, 11.341], [9.574, 1.588, 8.199], [8.661, 0.494, 10.399], [6.736, 4.0, 9.663], [10.118, 5.663, 11.924], [5.308, 3.59, 10.372], [1.025, 2.388, 5.525], [9.637, 4.157, 6.274], [4.038, 8.484, 5.735], [7.383, 0.137, 8.15], [5.687, 0.768, 6.341], [4.928, 8.144, 10.412], [4.194, 4.441, 11.18], [10.167, 5.99, 10.319], [10.448, 8.305, 8.816], [4.601, 1.026, 9.488], [7.334, 4.941, 10.82], [1.365, 6.654, 7.463], [8.922, 6.267, 7.894], [8.266, 7.725, 10.096], [2.334, 7.809, 9.736], [2.509, 8.99, 5.841], [9.091, 9.208, 12.18], [2.26, 10.498, 5.316], [3.215, 1.147, 10.266], [4.19, 7.248, 8.111], [8.236, 1.189, 9.018], [9.948, 6.637, 5.548], [6.011, 10.142, 7.482], [7.526, 5.428, 5.854], [3.842, 7.213, 9.671], [5.747, 3.474, 6.256], [4.132, 7.349, 12.761], [4.978, 2.168, 6.795], [0.885, 6.219, 12.74], [9.882, 4.103, 12.386], [4.911, 2.234, 8.438], [9.001, 5.64, 6.402], [6.73, 7.97, 12.297], [5.216, 6.1, 6.216], [1.629, 1.094, 7.739], [8.974, 2.984, 13.138], [0.963, 3.523, 7.902], [5.138, 8.302, 11.996], [9.463, 7.028, 9.227], [5.707, 0.661, 12.239], [2.18, 2.086, 11.102], [8.222, 7.895, 11.693], [3.83, 5.741, 10.303], [8.017, 5.927, 16.866], [1.817, 1.456, 12.51], [6.573, 4.87, 8.308], [2.074, 9.091, 7.394], [7.248, 0.424, 12.7], [5.747, 0.927, 10.642], [9.606, 1.452, 12.662], [5.118, 1.748, 13.243], [8.664, 0.262, 11.968], [6.244, 4.941, 6.701], [4.938, 7.596, 6.743], [1.471, 7.997, 8.389], [6.199, 8.6, 7.016], [1.042, 6.544, 5.864], [1.518, 5.007, 5.581], [0.704, 3.779, 6.3], [2.824, 6.464, 17.162], [3.86, 9.961, 19.137], [5.505, 5.911, 21.026], [9.005, 3.388, 20.836], [6.11, 2.883, 18.897], [7.255, 4.796, 21.318], [7.251, 8.675, 22.772], [1.926, 9.498, 16.943], [5.505, 3.387, 20.834], [4.762, 1.799, 17.92], [2.005, 5.91, 21.028], [4.097, 0.096, 15.2], [3.754, 4.797, 21.318], [0.253, -0.452, 21.304], [7.258, 6.236, 22.838], [9.433, 0.86, 16.611], [9.004, 0.668, 21.018], [2.745, 6.827, 15.138], [-0.25, 3.314, 16.994], [2.209, 4.607, 17.463], [6.148, 3.758, 16.959], [3.752, 8.676, 22.776], [3.755, 6.235, 22.841], [7.086, 7.458, 18.649], [5.502, 8.639, 20.822], [3.753, 3.422, 22.787], [9.005, 5.913, 21.016], [3.753, 0.98, 22.833], [9.005, 8.642, 20.82], [5.506, 7.386, 22.409], [4.717, 6.341, 14.356], [5.31, 9.61, 16.981], [2.005, 8.637, 20.822], [0.761, 6.792, 14.652], [8.962, 0.574, 18.573], [9.388, 9.103, 17.948], [6.541, 5.405, 14.422], [0.254, 4.796, 21.317], [9.005, 7.384, 22.403], [0.255, 3.422, 22.789], [0.254, 0.98, 22.835], [0.22, 1.277, 19.161], [2.005, 7.385, 22.409], [2.004, 0.663, 21.017], [7.757, 2.028, 18.459], [5.505, 8.783, 18.756], [9.005, 2.129, 22.416], [5.504, 2.129, 22.414], [0.789, 6.757, 16.896], [3.484, 0.232, 17.295], [7.253, 3.422, 22.79], [2.37, 2.014, 17.435], [2.003, 3.386, 20.833], [4.528, 4.467, 18.784], [0.13, 4.762, 19.103], [3.753, -0.453, 21.302], [0.25, 6.235, 22.838], [5.504, 0.663, 21.02], [0.117, 9.721, 16.196], [1.038, 2.976, 18.621], [7.254, 0.98, 22.837], [3.877, 3.476, 17.042], [-0.556, 8.25, 14.944], [4.167, 2.804, 15.187], [7.145, 4.678, 19.228], [0.253, 8.675, 22.775], [9.896, 5.3, 17.248], [7.254, -0.45, 21.303], [4.454, 5.483, 16.277], [7.318, 9.874, 19.217], [6.127, 5.735, 17.929], [2.004, 2.129, 22.412], [4.162, 1.432, 14.445], [6.623, 4.459, 12.093], [6.337, 3.251, 14.784], [5.696, 7.959, 15.007], [5.035, 4.775, 12.561], [0.704, 0.987, 13.366], [4.433, 7.148, 18.235], [0.615, 0.299, 14.652], [5.072, 9.369, 15.49], [9.584, 2.291, 16.039], [8.857, 6.62, 12.523], [7.981, 6.928, 14.934], [8.273, 8.498, 18.931], [7.427, 3.27, 12.759], [8.858, 2.806, 14.749], [9.882, 5.505, 15.114], [4.875, 9.806, 12.476]]}, "notes_on_the_results": {"known_limit": "Where our DFT code holds a lanthanide's 4f shell in the core, it uses pslibrary's PAW files with an added f projector. That projector was set by agreement with VASP, so a repeat in VASP isn't wholly independent. "}, "run_times": ["melt and quench of 2 cells with the learned potential PET-MAD, 64 runs (161 atoms): 2,638 to 6,477 s each on 4 vCPUs (AMD EPYC, Intel Xeon).", "r²SCAN relaxation in our DFT code, 128 runs (161 atoms): 132 to 972 s each on 16 vCPUs (AMD EPYC, Intel Xeon).", "HSE06 single point in our DFT code, 4 runs (161 atoms): 801 to 875 s each on 16 vCPUs (AMD EPYC, Intel Xeon)."]}